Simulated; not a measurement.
{"formula": "MgZrRhZn", "space_group": "F-43m", "property": "relaxed structure and formation energy", "method": {"name": "r²SCAN", "program": "dft", "known_error": "On alloys and other crystals with few anions or none in our tests, it missed measured formation enthalpies by 0.05 eV per atom and volumes by 1.5% on average. Its competing phases and elements may have used any of our builds. Put on one zero, their energies agreed within 0.13 meV per atom in nine of ten, but about one magnetic run in fifty ended in another state."}, "notes": ["A learned potential took the relaxation's first steps, and DFT finished it. No distortion of lower symmetry was looked for, except any that an order of spins or orbitals brings, so the crystal may be unstable against one.", "The hull is built from a list of measured and predicted phases of these elements, in the same method. Most of those were relaxed by a learned potential and then loosely by DFT, which in a few left the potential's cell as it was.", "In our tests the cohesive energies of 22 transition metals missed by 0.4 eV per atom on average, and a compound carries its elements' errors in proportion.", "The states at the Fermi level are averaged over about 0.1 eV.", "The formation energy is relative to hcp Mg, ω-Zr (lower in r²SCAN than its usual form), fcc Rh and hcp Zn.", "Our list of phases has no other structure of this formula, so none was compared."], "structure": {"cell": {"a": 6.458}, "sites": [["Mg", "4a", 0, 0, 0], ["Zr", "4b", 0.5, 0.5, 0.5], ["Rh", "4c", 0.25, 0.25, 0.25], ["Zn", "4d", 0.75, 0.75, 0.75]], "relaxed_in": "r²SCAN", "before_relaxation": {"source": "a calculated one from the Alexandria database", "space_group": "F-43m", "cell": {"a": 6.508}, "sites": [["Mg", "4a", 0, 0, 0], ["Zr", "4b", 0.5, 0.5, 0.5], ["Rh", "4c", 0.25, 0.25, 0.25], ["Zn", "4d", 0.75, 0.75, 0.75]]}}, "values": {"formation_energy_eV_per_atom": -0.496, "energy_above_hull_meV_per_atom": 70, "cohesive_energy_eV_per_atom": 4.07, "band_gap_eV": 0.0, "states_at_fermi_level_per_eV_per_atom": 0.62, "unenhanced_sommerfeld_coefficient_mJ_per_K2_per_mol_of_atoms": 1.46, "density_g_per_cm3": 7.0, "volume_Å3_per_atom": 16.84, "magnetic_order": "none", "dimensions_of_bonding": 3, "is_polar": false, "nearest_neighbours_Å": {"Mg–Rh": 2.8, "Mg–Zn": 2.8, "Zr–Rh": 2.8}, "neighbours": {"Mg": "4 Rh at 2.80 Å, 4 Zn at 2.80 Å and 6 Zr at 3.23 Å", "Zr": "4 Rh at 2.80 Å, 4 Zn at 2.80 Å and 6 Mg at 3.23 Å", "Rh": "4 Zr at 2.80 Å, 4 Mg at 2.80 Å and 6 Zn at 3.23 Å", "Zn": "4 Mg at 2.80 Å, 4 Zr at 2.80 Å and 6 Rh at 3.23 Å"}, "lowest_mixture_of_other_formulas": [{"formula": "MgZrRh2", "space_group": "Fm-3m", "share_of_atoms": 0.457, "formation_energy_eV_per_atom": -0.85, "structure_is_from": "the Materials Project"}, {"formula": "ZrZn2", "space_group": "Fd-3m", "share_of_atoms": 0.343, "formation_energy_eV_per_atom": -0.374, "structure_is_from": "the Materials Project"}, {"formula": "Mg44Rh7", "space_group": "F-43m", "share_of_atoms": 0.157, "formation_energy_eV_per_atom": -0.228, "structure_is_from": "the Materials Project"}, {"formula": "ZrZn", "space_group": "Pm-3m", "share_of_atoms": 0.043, "formation_energy_eV_per_atom": -0.322, "structure_is_from": "the Materials Project"}], "energy_above_that_mixture_meV_per_atom": 70}, "notes_on_the_results": {"notes": ["No lower state came from starting with parallel or opposed spins."]}, "run_times": {"relaxation_and_ground_state": ["The learned potential PET-MAD, first guess at the structure, which DFT may not use (4 atoms): 15 s on 4 vCPUs (AMD EPYC).", "r²SCAN single point, 7 runs: from 4 s (4 atoms, 8×8×8 k-mesh, light settings) to 17 s (8 atoms, 256 k-points, spin-polarised, light settings) on 4 vCPUs (AMD EPYC), summing to 64 s.", "r²SCAN relaxation, 2 runs (4 atoms, 4 steps): 8 s (8×8×8 k-mesh) and 17 s (15×15×15 k-mesh) on 4 vCPUs (AMD EPYC).", "r²SCAN single point with band energies (4 atoms, 9×9×9 k-mesh, bands at 132 k-points): 10 s on 4 vCPUs (AMD EPYC).", "Together these used 7.6 vCPU-minutes."]}}